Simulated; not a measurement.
{"formula": "Zr4PtAu3", "space_group": "Cm", "property": "electric field gradients and quadrupole couplings", "method": {"name": "r²SCAN", "program": "dft", "known_error": "These runs use the DFT code's usual PAW data, as the ground state did."}, "notes": ["The gradients are for atoms at rest. Vzz is the tensor's principal value of largest size. A coupling is the size of eQVzz/h, for the isotope's tabulated quadrupole moment Q (Stone, IAEA, INDC(NDS)-0833, 2021). A site's number counts its element's sites in the structure's order.", "Spin–orbit coupling is left out, which can move the gradients at and beside Pt and Au. In our tests it moved some heavy elements' by next to nothing, and Bi's in Bi₂Se₃ by over half.", "We haven't compared a gradient at Pt with measurement, so the known error doesn't cover it.", "The gradients are those of the magnetic state, whose order, uneven filling of the orbitals or slight distortion can give a site a gradient or an asymmetry that the structure's symmetry forbids. Where it makes a site's atoms differ, the largest is given. An NQR line leaves out the hyperfine field of that order, which would split it."], "caution": "Some of these results are doubtful; see the notes after them.", "structure": {"cell": {"a": 7.093, "b": 8.597, "c": 5.597, "beta": 109.57}, "sites": [["Zr", "2a", 0, 0, 0], ["Zr", "2a", 0.482, 0, 0.9767], ["Zr", "4b", 0.1378, 0.2781, 0.5606], ["Pt", "2a", 0.3352, 0, 0.4645], ["Au", "2a", 0.9038, 0, 0.464], ["Au", "4b", 0.2697, 0.2529, 0.1041]], "relaxed_in": "r²SCAN", "starting_structure": "a calculated one, made by putting other elements into a structure from the Materials Project or the Crystallography Open Database and relaxing it with the learned potential PET-OMat"}, "values": {"sites": {"Zr1": {"Vzz_1e21_V_per_m2": -3.99, "asymmetry": 0.1, "isotope": "91Zr", "quadrupole_coupling_size_MHz": 17.0, "highest_NQR_line_MHz": 5.08}, "Zr2": {"Vzz_1e21_V_per_m2": 3.28, "asymmetry": 0.79, "isotope": "91Zr", "quadrupole_coupling_size_MHz": 14.0, "highest_NQR_line_MHz": 3.83}, "Zr3": {"Vzz_1e21_V_per_m2": -3.7, "asymmetry": 0.54, "isotope": "91Zr", "quadrupole_coupling_size_MHz": 15.7, "highest_NQR_line_MHz": 4.49}, "Pt": {"Vzz_1e21_V_per_m2": -6.38, "asymmetry": 0.54}, "Au1": {"Vzz_1e21_V_per_m2": 10.0, "asymmetry": 0.79, "Vzz_axis": "at 76° to its shortest bond (to Zr)", "isotope": "197Au", "quadrupole_coupling_size_MHz": 132, "highest_NQR_line_MHz": 72.8}, "Au2": {"Vzz_1e21_V_per_m2": 22.5, "asymmetry": 0.35, "Vzz_axis": "along a", "isotope": "197Au", "quadrupole_coupling_size_MHz": 297, "highest_NQR_line_MHz": 152}}}, "ground_state": {"method": "r²SCAN", "program": "dft", "energy_above_hull_meV_per_atom": 25, "magnetic_order": "ferromagnetic", "kind_of_order_is_decided_in_this_method": false}, "notes_on_the_results": {"notes": ["By Löwdin's projections in the DFT code, Au1's d orbitals hold 9.47 electrons, and dxy + dx²−y² − (dxz + dyz)/2 − dz² is −0.04, with z along the axis of Vzz; Au2's d orbitals hold 9.47 electrons, and dxy + dx²−y² − (dxz + dyz)/2 − dz² is −0.03, with z along the axis of Vzz. These counts move charge from anions to cations, so they compare only between sites with like neighbours, and to about 0.03 electron. A positive imbalance makes Vzz more positive, but uneven p orbitals, which aren't counted, often outweigh it.", "The gradient at Pt is what is left of large parts that cancel.", "The gradient at Au1 and Au2 is less sure than the known error says. Those of linear gold(I) were 11 to 38% too small, and those of square-planar gold(III) up to 1.9 mm/s off, most of all where the measured one is near zero.", "At Zr1, Zr2, Zr3 and Pt, a coarser mesh of k-points may change the gradient by up to a quarter, or by 0.04 × 10²¹ V/m² where it is small.", "The remaining notes are on the crystal's structure and ground state.", "DFT often gives a metal weak moments that the real one lacks, so this one's may not be real."]}, "run_times": {"this_property": ["r²SCAN single point with electric field gradients (8 atoms, 2,592 k-points, spin-polarised): 5.7 min on 16 vCPUs (Intel Xeon).", "r²SCAN single point with electric field gradients on a coarser k-mesh as a check (8 atoms, 1,280 k-points, spin-polarised): 2.2 min on 16 vCPUs (Intel Xeon).", "r²SCAN single point (8 atoms, 576 k-points, spin-polarised): 94 s on 16 vCPUs (AMD EPYC).", "Together these used 2.5 vCPU-hours."]}}